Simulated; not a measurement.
{"material": "ScB₁₂ on diamond(001)", "family": "contacts to diamond", "design": {"semiconductor": "diamond", "face": "(001)", "contact": "ScB12", "termination": null}, "name": "ScB₁₂ on diamond(001)", "semiconductor": "diamond", "semiconductor_face": "(001)", "contact": "ScB12", "contact_structure": "relaxed from COD 1511397", "contact_space_group": "Fm-3m", "spin": "none, so any magnetic order is left out", "terminating_element": null, "segregated_element": null, "method": "Periodic cells of alternating semiconductor and contact, each with two interfaces and its own orientation of the contact, which takes the strain. The learned potential PET-MAD chose each cell's endings and arrangement. Our DFT code then relaxed all but the semiconductor's middle in r²SCAN (PAW, 480 eV). A barrier joins r²SCAN's Fermi level to the bulk's HSE06 band edges through the electrostatic potential in that middle, with spin–orbit coupling in the valence edge. It and the interface energy are means of the cell's two interfaces. The interface energy is against the bulk semiconductor and the strained contact, whose strain energy is the learned potential's, at the chemical potentials given, which are in the middle of any range that is left free, and against the pure element for any added atoms. That with no reservoir has each cell at the potentials that favour it least, of those that the two crystals allow. A relaxation has settled once its forces are under 0.12 eV/Å and the next step promises under 0.03 eV, or once they are under 0.35 eV/Å and two steps have gained under 0.03 eV.", "check_against_measurements": {"summary": "This method failed its comparison with measurements on such contacts. Against published hole barriers of 38 contacts on bare or terminated diamond, it was 0.62 eV off (root mean square), and 0.31 eV too high on average. The difference between two contacts or terminations was 0.66 eV off, which ties with the 0.67 eV of predicting none. Compounds and interface energies are unchecked. That comparison came before terminated faces were made to keep their order, and a rerun of most of those cases was no better. The calculated gap is 5.30 eV, against a measured 5.47 (as quoted by Baumann and Nemanich, Journal of Applied Physics 83, 2072, 1998). So these values are this method's, and aren't known to be a real contact's.", "properties": {}}, "notes": ["with one cell, the barrier is that of the arrangement found, and another search could give a different one", "every interface is clean and at 0 K; the search lets the outer 3 to 4 Å of each crystal mix, which for a reactive metal can take up most or all of the contact, as that may be only 11 Å thick", "the search is short and can miss the lowest arrangement, and the barriers have no image lowering or band bending", "the k-mesh is shifted to leave out the zone's centre, so states at a band's very edge aren't sampled; a negative barrier means that the Fermi level lies in the band, and its size is rough", "VASP supplied the band edges' small steps from the k-mesh to the true extrema, and the spin–orbit shift"], "electron_barrier_eV": 4.66, "hole_barrier_eV": 0.63, "hse06_band_gap_eV": 5.3, "interface_energy_J_per_m2": 1.87, "interface_energy_with_no_reservoir_J_per_m2": 1.87, "values_are": "means over the cells", "cells_without_a_result": 0, "barrier_standard_error_eV": 0.14, "barrier_standard_error_is": "from the 0.14 eV by which such a contact's cells usually scatter", "chemical_potentials_against_the_elements_eV": {"C": 0.0, "Sc": -1.49, "B": -0.12}, "cells": [{"contact_face": "(100)", "contact_strains_percent": [-3.8, -3.8], "area_angstrom2": 25.4, "formula": "C88B48Sc4", "electron_barrier_eV": 4.66, "hole_barrier_eV": 0.63, "interface_energy_J_per_m2": 1.87, "k_mesh": [6, 6, 1], "largest_force_eV_per_angstrom": 0.281, "relaxation_settled": true, "thickest_mixed_layer_angstrom": 0.0, "contact_atoms": 52, "contact_atoms_over_3.6_angstrom_from_the_semiconductors": 34, "structure_from_the_learned_potential": {"lattice_angstrom": [[5.035, 0.0, 0.0], [0.0, 5.035, 0.0], [2.497, -1.267, 35.413]], "species": ["B", "B", "B", "B", "Sc", "B", "B", "B", "B", "B", "B", "B", "B", "C", "C", "C", "C", "C", "C", "C", "C", "C", "C", "C", "C", "C", "C", "C", "C", "C", "C", "C", "C", "C", "C", "C", "C", "C", "C", "C", "C", "C", "C", "C", "C", "C", "C", "C", "C", "C", "C", "C", "C", "C", "C", "C", "C", "C", "C", "C", "C", "C", "C", "C", "C", "C", "C", "C", "C", "C", "C", "C", "C", "C", "C", "C", "C", "C", "C", "C", "C", "C", "C", "C", "C", "C", "C", "C", "C", "C", "C", "C", "C", "C", "C", "C", "C", "C", "C", "C", "C", "B", "B", "B", "B", "B", "B", "B", "B", "Sc", "B", "B", "B", "B", "B", "B", "B", "B", "B", "B", "B", "B", "Sc", "B", "B", "B", "B", "B", "B", "B", "B", "B", "B", "B", "B", "Sc", "B", "B", "B", "B"], "cartesian_positions_angstrom": [[3.311, 3.302, -12.848], [1.753, 1.743, -12.85], [3.456, 1.594, -12.772], [1.606, 3.452, -12.772], [5.046, 5.039, -11.734], [4.213, 2.529, -11.508], [0.846, 2.512, -11.512], [2.516, 0.831, -11.498], [2.545, 4.218, -11.5], [1.599, 1.587, -10.252], [3.465, 3.462, -10.249], [1.719, 3.344, -10.2], [3.344, 1.702, -10.191], [4.216, 3.772, -8.872], [0.847, 1.272, -8.878], [0.894, 3.761, -8.867], [4.17, 1.294, -8.856], [1.178, 5.041, -8.047], [3.871, 0.009, -8.047], [3.888, 2.532, -7.982], [1.159, 2.519, -7.983], [2.52, -0.008, -7.212], [2.525, 2.519, -7.189], [0.007, 5.043, -7.053], [5.042, 2.523, -7.016], [2.52, 3.775, -6.276], [2.522, 1.254, -6.282], [-0.003, 3.789, -6.181], [0.006, 1.26, -6.178], [3.769, 1.26, -5.341], [1.274, 1.256, -5.337], [3.767, 3.784, -5.336], [1.269, 3.789, -5.344], [3.765, 2.522, -4.449], [1.27, 5.037, -4.447], [1.271, 2.526, -4.455], [3.764, 5.04, -4.447], [2.518, 2.518, -3.561], [2.518, 0.0, -3.561], [0.0, 2.518, -3.561], [0.0, 0.0, -3.561], [2.518, 3.777, -2.67], [2.518, 1.259, -2.67], [0.0, 3.777, -2.67], [0.0, 1.259, -2.67], [3.777, 1.259, -1.78], [3.777, 3.777, -1.78], [1.259, 1.259, -1.78], [1.259, 3.777, -1.78], [3.777, 2.518, -0.89], [3.777, 5.036, -0.89], [1.259, 2.518, -0.89], [1.259, 5.036, -0.89], [0.0, 0.0, 0.0], [0.0, 2.518, 0.0], [2.518, 0.0, 0.0], [2.518, 2.518, 0.0], [0.0, 1.259, 0.89], [0.0, 3.777, 0.89], [2.518, 1.259, 0.89], [2.518, 3.777, 0.89], [1.259, 3.777, 1.78], [1.259, 1.259, 1.78], [3.777, 3.777, 1.78], [3.777, 1.259, 1.78], [1.259, 0.0, 2.67], [1.259, 2.518, 2.67], [3.777, 0.0, 2.67], [3.777, 2.518, 2.67], [2.518, 2.518, 3.561], [2.518, 0.0, 3.561], [5.036, 2.518, 3.561], [5.036, 0.0, 3.561], [2.516, 1.259, 4.445], [2.514, 3.776, 4.449], [5.038, 3.777, 4.456], [5.037, 1.259, 4.452], [1.271, 1.26, 5.338], [1.27, 3.779, 5.344], [3.764, 1.264, 5.332], [3.766, 3.779, 5.342], [1.268, 2.515, 6.226], [1.269, 5.041, 6.228], [3.761, 0.012, 6.227], [3.762, 2.514, 6.231], [5.033, 0.009, 7.07], [-0.001, 2.513, 7.068], [2.51, 2.52, 7.167], [2.515, 5.048, 7.167], [5.029, 3.778, 7.9], [5.024, 1.264, 7.943], [2.512, 3.784, 8.073], [2.511, 1.264, 8.102], [3.878, 3.773, 8.871], [1.146, 3.787, 8.865], [3.856, 1.254, 8.939], [1.161, 1.272, 8.937], [4.149, 5.012, 9.756], [4.189, 2.525, 9.762], [0.828, 5.032, 9.758], [0.864, 2.553, 9.753], [3.323, 4.598, 11.086], [1.693, 2.955, 11.086], [1.578, 4.714, 11.134], [3.441, 2.841, 11.138], [2.491, 0.433, 12.388], [2.524, 2.082, 12.386], [0.826, 3.79, 12.399], [4.193, 3.767, 12.398], [5.026, 1.258, 12.619], [1.583, 2.847, 13.658], [3.435, 4.704, 13.659], [1.734, 4.553, 13.74], [3.287, 2.996, 13.735], [4.251, 0.484, 14.883], [0.768, 2.032, 14.884], [0.929, 0.319, 14.967], [4.092, 2.197, 14.964], [5.044, 4.61, 16.226], [3.347, 1.282, 16.228], [1.675, 1.24, 16.226], [5.005, 2.939, 16.227], [2.507, 3.774, 16.075], [0.99, 2.258, 17.443], [4.028, 0.258, 17.441], [4.351, 1.934, 17.655], [0.67, 0.58, 17.65], [1.834, 3.096, 18.647], [3.186, 4.451, 18.647], [3.51, 2.776, 18.86], [1.51, 4.772, 18.853], [2.489, 2.09, 20.077], [0.828, 3.757, 20.075], [4.192, 3.796, 20.074], [2.524, 0.419, 20.073], [5.027, 1.255, 20.22], [3.444, 4.714, 21.334], [1.572, 2.836, 21.335], [1.735, 4.546, 21.421], [3.286, 3.001, 21.417]]}, "structure_relaxed_in_r2scan": {"lattice_angstrom": [[5.035, 0.0, 0.0], [0.0, 5.035, 0.0], [2.503, -1.262, 35.446]], "species": ["B", "B", "B", "B", "Sc", "B", "B", "B", "B", "B", "B", "B", "B", "C", "C", "C", "C", "C", "C", "C", "C", "C", "C", "C", "C", "C", "C", "C", "C", "C", "C", "C", "C", "C", "C", "C", "C", "C", "C", "C", "C", "C", "C", "C", "C", "C", "C", "C", "C", "C", "C", "C", "C", "C", "C", "C", "C", "C", "C", "C", "C", "C", "C", "C", "C", "C", "C", "C", "C", "C", "C", "C", "C", "C", "C", "C", "C", "C", "C", "C", "C", "C", "C", "C", "C", "C", "C", "C", "C", "C", "C", "C", "C", "C", "C", "C", "C", "C", "C", "C", "C", "B", "B", "B", "B", "B", "B", "B", "B", "Sc", "B", "B", "B", "B", "B", "B", "B", "B", "B", "B", "B", "B", "Sc", "B", "B", "B", "B", "B", "B", "B", "B", "B", "B", "B", "B", "Sc", "B", "B", "B", "B"], "cartesian_positions_angstrom": [[3.199, 3.197, -12.912], [1.839, 1.845, -12.912], [3.501, 1.534, -12.707], [1.536, 3.508, -12.707], [5.036, 5.04, -11.621], [4.206, 2.553, -11.496], [0.829, 2.49, -11.495], [2.478, 0.82, -11.494], [2.56, 4.222, -11.495], [1.577, 1.576, -10.241], [3.458, 3.466, -10.243], [1.735, 3.31, -10.168], [3.3, 1.732, -10.167], [4.213, 3.785, -8.871], [0.818, 1.257, -8.87], [0.868, 3.761, -8.862], [4.164, 1.279, -8.86], [1.172, 5.032, -8.05], [3.862, 0.007, -8.049], [3.877, 2.531, -7.988], [1.153, 2.511, -7.99], [2.518, 0.0, -7.22], [2.514, 2.523, -7.201], [-0.002, 5.034, -7.053], [5.032, 2.516, -7.017], [2.513, 3.781, -6.288], [2.519, 1.26, -6.29], [-0.002, 3.782, -6.181], [0.001, 1.251, -6.184], [3.763, 1.255, -5.346], [1.273, 1.257, -5.346], [3.757, 3.78, -5.345], [1.273, 3.78, -5.34], [3.765, 2.518, -4.453], [1.274, 5.038, -4.449], [1.271, 2.516, -4.449], [3.763, 5.036, -4.452], [2.518, 2.518, -3.561], [2.518, 0.0, -3.561], [0.0, 2.518, -3.561], [0.0, 0.0, -3.561], [2.518, 3.777, -2.67], [2.518, 1.259, -2.67], [0.0, 3.777, -2.67], [0.0, 1.259, -2.67], [3.777, 1.259, -1.78], [3.777, 3.777, -1.78], [1.259, 1.259, -1.78], [1.259, 3.777, -1.78], [3.777, 2.518, -0.89], [3.777, 5.036, -0.89], [1.259, 2.518, -0.89], [1.259, 5.036, -0.89], [0.0, 0.0, 0.0], [0.0, 2.518, 0.0], [2.518, 0.0, 0.0], [2.518, 2.518, 0.0], [0.0, 1.259, 0.89], [0.0, 3.777, 0.89], [2.518, 1.259, 0.89], [2.518, 3.777, 0.89], [1.259, 3.777, 1.78], [1.259, 1.259, 1.78], [3.777, 3.777, 1.78], [3.777, 1.259, 1.78], [1.259, 0.0, 2.67], [1.259, 2.518, 2.67], [3.777, 0.0, 2.67], [3.777, 2.518, 2.67], [2.518, 2.518, 3.561], [2.518, 0.0, 3.561], [5.036, 2.518, 3.561], [5.036, 0.0, 3.561], [2.515, 1.258, 4.446], [2.509, 3.778, 4.448], [5.029, 3.776, 4.457], [5.029, 1.26, 4.457], [1.269, 1.256, 5.34], [1.265, 3.776, 5.343], [3.756, 1.263, 5.341], [3.755, 3.78, 5.342], [1.267, 2.513, 6.233], [1.268, 5.036, 6.235], [3.759, 0.008, 6.232], [3.759, 2.517, 6.232], [5.03, 0.007, 7.077], [-0.006, 2.511, 7.076], [2.512, 2.518, 7.177], [2.516, 5.036, 7.178], [5.028, 3.776, 7.909], [5.025, 1.259, 7.944], [2.512, 3.777, 8.094], [2.513, 1.26, 8.111], [3.875, 3.768, 8.883], [1.149, 3.788, 8.876], [3.857, 1.253, 8.944], [1.163, 1.266, 8.936], [4.164, 5.019, 9.758], [4.207, 2.512, 9.765], [0.819, 5.041, 9.757], [0.861, 2.538, 9.749], [3.294, 4.571, 11.061], [1.716, 2.983, 11.061], [1.568, 4.718, 11.13], [3.442, 2.836, 11.131], [2.461, 0.443, 12.382], [2.547, 2.075, 12.381], [0.816, 3.812, 12.384], [4.196, 3.745, 12.382], [5.022, 1.262, 12.506], [1.523, 2.79, 13.591], [3.488, 4.764, 13.591], [1.826, 4.452, 13.799], [3.186, 3.101, 13.798], [4.344, 0.582, 14.811], [0.667, 1.937, 14.811], [0.984, 0.261, 15.013], [4.027, 2.258, 15.014], [5.012, 4.608, 16.231], [3.336, 1.249, 16.23], [1.674, 1.269, 16.229], [5.036, 2.946, 16.23], [2.506, 3.778, 16.276], [0.984, 2.256, 17.475], [4.026, 0.263, 17.476], [4.351, 1.932, 17.653], [0.659, 0.588, 17.655], [1.833, 3.106, 18.673], [3.176, 4.449, 18.673], [3.502, 2.781, 18.85], [1.507, 4.774, 18.854], [2.516, 2.092, 20.097], [0.817, 3.785, 20.098], [4.188, 3.768, 20.098], [2.495, 0.429, 20.097], [5.02, 1.261, 20.061], [3.5, 4.776, 21.317], [1.507, 2.778, 21.316], [1.822, 4.456, 21.516], [3.184, 3.099, 21.519]]}}], "run_times": ["structure search with the learned potential PET-MAD, 2 runs (140 to 197 atoms): 530 to 1,251 s each on 16 vCPUs (AMD EPYC, Intel Xeon).", "r²SCAN relaxation in our DFT code (140 atoms): 295 s on 16 vCPUs (Intel Xeon).", "r²SCAN single point in our DFT code (140 atoms): 366 s on 16 vCPUs (AMD EPYC)."]}